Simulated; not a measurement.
{"formula": "Ca3YSe4", "space_group": "Cmmm", "property": "electric field gradients and quadrupole couplings", "method": {"name": "r²SCAN+rVV10", "program": "dft", "known_error": "In our tests on 74 crystals, 83 quadrupole couplings of various elements lay typically 10% from the measured ones, and within 25% four times in five, though small ones can be far off."}, "notes": ["The gradients are for atoms at rest. Vzz is the tensor's principal value of largest size. A coupling is the size of eQVzz/h, for the isotope's tabulated quadrupole moment Q (Stone, IAEA, INDC(NDS)-0833, 2021). A site's number counts its element's sites in the structure's order."], "caution": "Some of these results are doubtful; see the notes after them.", "values": {"sites": {"Ca1": {"Vzz_1e21_V_per_m2": -0.05, "asymmetry": 0.38, "Vzz_axis": "along a", "isotope": "43Ca", "quadrupole_coupling_size_MHz": 0.047, "highest_NQR_line_MHz": 0.01}, "Ca2": {"Vzz_1e21_V_per_m2": 0.15, "asymmetry": 0.28, "Vzz_axis": "at 12° to its shortest bond (to Se)", "isotope": "43Ca", "quadrupole_coupling_size_MHz": 0.152, "highest_NQR_line_MHz": 0.032}, "Y": {"Vzz_1e21_V_per_m2": null}, "Se1": {"Vzz_1e21_V_per_m2": -1.92, "asymmetry": 0.1}, "Se2": {"Vzz_1e21_V_per_m2": 2.06, "asymmetry": 0.05}}}, "structure": {"cell": {"a": 8.283, "b": 11.691, "c": 4.126}, "sites": [["Ca", "2a", 0, 0, 0], ["Ca", "4f", 0.25, 0.25, 0.5], ["Y", "2b", 0.5, 0, 0], ["Se", "4h", 0.2536, 0, 0.5], ["Se", "4i", 0, 0.2527, 0]], "relaxed_in": "r²SCAN+rVV10", "starting_structure": "a calculated one from the Alexandria database"}, "ground_state": {"method": "r²SCAN+rVV10", "program": "dft", "energy_above_hull_meV_per_atom": 13, "magnetic_order": "none"}, "notes_on_the_results": {"notes": ["In 10²¹ V/m², Vzz comes out as +0.16 (asymmetry 0.11) at Y. That isn't given as a value, since it changes much with the k-points.", "At Ca1, a coarser mesh of k-points changes the gradient by 33%.", "At Se1 and Se2, a coarser mesh of k-points may change the gradient by up to a quarter, or by 0.04 × 10²¹ V/m² where it is small."]}, "run_times": {"this_property": ["r²SCAN+rVV10 single point with electric field gradients, 2 runs (8 atoms): 13 s (960 k-points) and 24 s (2,000 k-points) on 16 vCPUs (AMD EPYC)."]}}